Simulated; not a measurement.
{"formula": "LiAl3", "space_group": "Pm-3m", "property": "relaxed structure and ground state", "method": {"name": "r²SCAN", "program": "dft", "in_general": "The crystal is relaxed with density functional theory in a plane-wave PAW code, using r²SCAN, a meta-GGA functional, with spin. DFT starts from a learned potential's guess (PET-MAD or PET-OMat) where that lies near the starting structure, and from the starting structure too where the guess goes far. A few collinear magnetic orders are tried wherever a moment survives, and the relaxation keeps the starting symmetry unless such an order lowers it. All this is at 0 K, for perfectly ordered crystals, without zero-point energy, spin–orbit coupling, a Hubbard U or long-range dispersion forces."}, "structure": {"cell": {"a": 4}, "sites": [["Li", "1a", 0, 0, 0], ["Al", "3c", 0, 0.5, 0.5]], "relaxed_in": "r²SCAN", "starting_structure": "a calculated one from the Materials Project", "before_relaxation": {"space_group": "Pm-3m", "cell": {"a": 3.996}, "sites": [["Li", "1a", 0, 0, 0], ["Al", "3c", 0, 0.5, 0.5]]}}, "values": {"volume_Å3_per_atom": 16.01, "density_g_per_cm3": 2.28, "formation_energy_eV_per_atom": -0.084, "cohesive_energy_eV_per_atom": 3.17, "band_gap_eV": 0.0, "magnetic_order": "none"}, "notes_on_the_results": {"notes": ["Relaxed LiAl₃: space group Pm-3m, 4 atoms in the primitive cell, 16.01 Å³ per atom, 2.28 g/cm³", "Neighbours: Li has 12 Al at 2.83 Å [cuboctahedron]. Al has 4 Li at 2.83 Å and 8 Al at 2.83 Å [cuboctahedron].", "Formation energy: −0.084 eV per atom, from bcc Li (space group Im-3m) and fcc Al (space group Fm-3m).", "Magnetism: no moments survive from a start with parallel spins.", "Band gap (r²SCAN): none, so it is a metal. The density of states at the Fermi level, averaged over about 0.1 eV, is 0.30 per eV per atom."]}, "run_times": {"this_calculation": ["r²SCAN single point, 3 runs (4 atoms): from 3 s (128 k-points, spin-polarised) to 5 s (500 k-points, spin-polarised, light settings) on 4 vCPUs, summing to 12 s.", "r²SCAN relaxation, 2 runs (4 atoms): 7 s (3,456 k-points, 4 steps) and 8 s (686 k-points, 3 steps) on 4 vCPUs (Intel Xeon).", "r²SCAN single point with band energies (4 atoms, 686 k-points, bands at 140 k-points): 5 s on 4 vCPUs (Intel Xeon Platinum 8488C).", "Together these used 2.1 vCPU-minutes."]}}